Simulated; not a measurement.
{"formula": "CaMg3SiN4", "space_group": "I4_1/a", "property": "point defect", "of": {"defect": "Li on Mg's site", "site": ["Mg", "16f", 0.0155, 0.0886, 0.0605]}, "method": {"name": "r²SCAN supercell at one k-point, searched from several starting structures in PBEsol, corrected for its size, and set against HSE06's band edges", "program": "VASP 6.6.1, with our DFT code for the band edges and the permittivity, and pydefect 0.10.1 for the correction", "known_error": "Twenty-four acceptors' levels were 0.26 eV from measured ones on average, and mostly too deep, and localised holes were up to 0.8 eV too deep; formation energies were 0.5 eV off for Schottky and Frenkel pairs, nearly all in halides, and a like calculation of neutral oxygen vacancies was 0.8 eV off."}, "notes": ["The remaining notes are on the crystal's structure and ground state.", "The gap in r²SCAN is typically 20 to 30% too narrow, by our tests."], "caution": "Some of these results are doubtful; see the notes after them.", "structure": {"origin_choice": 2, "cell": {"a": 11.376, "c": 13.413}, "sites": [["Ca", "16f", 0.2255, 0.0148, 0.4037], ["Mg", "16f", 0.0067, 0.3841, 0.3221], ["Mg", "16f", 0.0155, 0.0886, 0.0605], ["Mg", "16f", 0.0294, 0.094, 0.5612], ["Si", "16f", 0.0399, 0.0693, 0.8032], ["N", "16f", 0.0398, 0.3992, 0.9137], ["N", "16f", 0.0539, 0.4289, 0.699], ["N", "16f", 0.0877, 0.4226, 0.1843], ["N", "16f", 0.0992, 0.42, 0.4537]], "relaxed_in": "r²SCAN", "starting_structure": "a measured one from the Crystallography Open Database"}, "values": {"host_band_gap_eV": 3.7, "stable_charges": [0, -1], "further_charges_may_be_stable": true, "transition_levels": [{"charges": "0/-1", "above_valence_band_eV": 0.82, "below_conduction_band_eV": 2.88, "kind": "hole localised at the defect"}], "formation_energy_with_fermi_level_at_valence_band_top_eV": {"0": 1.48, "-1": 2.3}, "formation_energy_with_fermi_level_in_mid_gap_eV": 0.45, "growth_for_these_energies": {"favours_the_defect": "most", "chemical_potentials_from_elements_at_0_K_eV": {"Li": -0.45, "Mg": -0.85}, "in_equilibrium_with": ["N₂ gas at 1000 K and 1 bar", "solid LiMgN from the Materials Project", "solid Li₄Ca₂MgSi₂N₆ from the Materials Project"]}, "unpaired_electrons": {"0": 1, "-1": 0}, "capture_of_a_carrier": {"charge_before": 0, "captures": "electron", "zero_phonon_line_eV": 2.88, "relaxation_energy_eV": 0.6, "mean_phonon_energy_meV": 71, "huang_rhys_factor": 8.4, "classical_barrier_to_nonradiative_capture_eV": 2.19, "emission_peak_if_radiative_eV": 2.28, "emission_width_at_300_K_eV": 0.52}}, "ground_state": {"method": "r²SCAN", "program": "our DFT code", "energy_above_hull_meV_per_atom": 0, "magnetic_order": "none"}, "notes_on_the_results": {"notes": ["Charges from +3 to −1 were calculated, in a supercell of 72 atoms whose images lie 10.5 Å apart. There, at one mean-value k-point, away from Γ, VASP relaxed 16 defect structures with PBEsol, and then, with r²SCAN, the best at each charge that the defect held. A relaxation stops, often at its first step in the second functional, once it is predicted to gain under 4 meV more in the first or 8 meV in the second, and that gain is counted. One that runs out of steps may have up to 50 meV left. The size correction (after Kumagai and Oba) uses a static permittivity of 12.6 to 15.0 by axis. Of three sites it is on the one that is lowest at a charge of −1, by 0.26 and 0.33 eV in PBEsol. Its other charges were started only there, and on another site its levels may differ.", "Aligned by the mean electrostatic potential, HSE06's valence-band top lies 0.58 eV below r²SCAN's, and its conduction-band bottom 0.02 eV above r²SCAN's, whose gap is 3.10 eV with the supercell's settings. Unless it is said below, a deep level stays put while those edges move, so its depth changes by that edge's shift.", "At the level (0/−1) the hole is localised on and around one N (one with 1 Ca, 1 Li, 2 Mg and 1 Si neighbours). Its energy is taken from the orbital that it empties, in the distorted cell with that orbital filled, since r²SCAN would spread it out, and moves with the valence-band top from r²SCAN to HSE06. It isn't known whether the defect can turn positive, since no starting structure put a second hole into the first one's distortion.", "At a charge of −1, it has 4 N at 1.93 to 2.36 Å, where Mg had 4 N at 1.97 to 2.20 Å. At a charge of 0 the defect has the localised hole. 44% of its orbital is on one N, with 27% in all on two more N nearby. The first N's bond to Si, of 1.74 Å, lengthens by 0.01 Å, its 2 bonds to Mg, of 1.96 to 2.09 Å, lengthen by 0.05 Å, its bond to Li, of 2.03 Å, lengthens by 0.06 Å, and its bond to Ca, of 2.49 Å, lengthens by 0.08 Å.", "At a charge of 0 the defect can capture an electron from the conduction-band bottom, which frees 2.88 eV. The atoms then move, by 1.2 amu^½ Å in mass-weighted distance, and give 0.60 eV to phonons, so the emission peaks at 2.28 eV. Of that relaxation, 0.28 eV is the correction for the cell's size, mostly for the ions' polarisation beyond it. The motion and its forces are only those within the cell. By the forces that set off that motion, the phonons' mean energy is 71 meV, and so the Huang–Rhys factor is 8.4. That makes the band 0.48 eV wide at half its height in the cold, and 0.52 eV at 300 K. The two states' parabolas cross 2.2 eV up, which is the classical barrier to capture without light. Any error in HSE06's gap passes into these energies. Stiff modes rule the phonons' mean energy, so the Huang–Rhys factor is a lower bound. In our tests in GaN, this method's emission peaks were 0.15 to 0.9 eV too low.", "These further numbers aren't settled. A state at a charge of +1 isn't counted, since this method can't put a further, loosely held hole on the same footing as the trapped first one. If it is counted, then by r²SCAN's own states, at +1, 0 and −1, without the trapped one, (+1/0) lies 0.15 eV above the valence-band top. A carrier in a wide orbital is counted from its band edge there, and moves with it from r²SCAN to HSE06. The energy of so spread a hole depends on the cell. At its one k-point, the perfect crystal's highest filled level lies 0.05 eV below the valence-band top.", "By this method a hole also traps itself in the perfect crystal, by 0.24 eV, so no more than the rest of its depth binds it to the defect.", "N₂ is taken as no richer than at 1000 K and 1 bar, and all else is at 0 K. With the Fermi level less than 1.40 eV below the conduction-band bottom its energy is below zero, so it would form until it had pushed the Fermi level back.", "Only the nearest neighbours are listed, so longer bonds may be left out. HSE06 often makes so wide a gap too narrow, by a few tenths of an eV or, in the widest, by over 2 eV, so levels may lie further from one edge or both than is given, and one just inside the true gap may be missed. The edges' error also passes into the formation energies of charged states, and of those with a shallow or localised carrier."]}, "run_times": {"this_property": ["Our DFT code, r²SCAN single point (72 atoms, 16 k-points): 9 s on 16 vCPUs (AMD EPYC).", "Our DFT code, HSE06 single point with band energies (72 atoms, 2×2×2 k-mesh, bands at 1 k-point): 2.9 min on 32 vCPUs (AMD EPYC).", "Our DFT code, r²SCAN single point with band energies (72 atoms, 3×3×3 k-mesh, bands at 4 k-points): 15 s on 16 vCPUs (AMD EPYC).", "Our DFT code, r²SCAN DFPT Γ-point phonons, permittivity and Born charges with their ground state (72 atoms, 16 k-points, further k-points of its own for the field's response): 6.1 min on 16 vCPUs (AMD EPYC).", "pydefect, finite-size charge corrections, 23 runs: 2 to 3 s each on 4 vCPUs, summing to 54 s.", "Its runs, timed or not, include those on the perfect crystal, and any on an element, but not those behind its hull of competing phases."]}}